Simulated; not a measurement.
{"material": "amorphous AlGaO₃ on GaAs", "family": "amorphous insulators on silicon, germanium and other cubic channels", "design": {"channel": "GaAs", "host": "Al", "guest": "Ga", "share": 0.5, "nitrogen": 0}, "what": "one cell of amorphous AlGaO₃", "formula": "Al25Ga25O75", "method": "Quenched from the melt with the learned potential PET-MAD, which also gave the vibrations, and relaxed with its cell in r²SCAN (our DFT code). The gap with vibrations is from one snapshot, so its difference from the gap at rest is noisy. A gap is at Γ. It passes over one filled level for every 20 anions, and up to as many empty ones that are spread over fewer than ten atoms. The optical permittivity is from r²SCAN in VASP.", "check_against_measurements": {"summary": "This method failed its check, against internal photoemission from one group on 12 channels and photoemission from seven groups on silicon. Between channels, a change in the insulator's conduction edge over the channel's valence edge was 0.68 eV off (root mean square), where 0.5 was allowed and predicting no change gives 0.70. A change of insulator was 0.69 eV off for electrons, against 0.64, and 0.87 for holes, against 0.92. Without silica, both were about twice as far off as predicting no change. Against internal photoemission, the conduction edges of insulators other than silica lay 0.5 eV too low on silicon, on average, and 0.5 eV too high on germanium. Barriers for holes were 0.7 eV too high on average, and Al₂O₃'s and HfO₂'s on silicon 0.9 to 2.3 eV too high. Nine of the alloy channels weren't compared, SiGe among them. The channel's gap, which the barrier for electrons subtracts, is unchecked, as are the density, the permittivity and the bonds.", "properties": {}}, "caveats": ["By our own rule, a cell is partly crystallised if its cations' strongest Bragg peak is over half a perfect crystal's. Glassy ones have 0.15 to 0.4 of it, and some lie between.", "The hybrid's gaps of these glasses can miss those of real films by about 2 eV either way. Silica's is 9.9 eV against a measured 8.9 (Afanas'ev and Stesmans, 2000)."], "quench_ps": 13.8, "partly_crystallised": false, "density_g_cm3": 3.943, "optical_permittivity_zz": 2.984, "gap_ev": {"r2scan": 3.376, "hse06": 4.514, "dielectric_dependent_pbe0": 6.115, "dielectric_dependent_pbe0_with_vibrations": 5.763}, "cations": {"Al": {"anions_around": 4.52, "median_bond_angstrom": 1.808}, "Ga": {"anions_around": 4.52, "median_bond_angstrom": 1.894}}, "largest_force_left_ev_angstrom": 0.012, "structure_from_learned_potential": {"lattice_angstrom": [[11.579, 0.0, 0.0], [0.0, 11.579, 0.0], [0.0, 0.0, 11.579]], "sites_fractional": [["Ga", 0.1261, 0.1367, 0.9329], ["O", 0.5521, 0.6299, 0.2815], ["O", 0.8143, 0.2231, 0.8313], ["O", 0.0177, 0.6834, 0.2962], ["O", 0.5184, 0.9807, 0.582], ["O", 0.3417, 0.1106, 0.629], ["O", 0.123, 0.9737, 0.92], ["Ga", 0.2747, 0.1932, 0.7433], ["O", 0.2621, 0.5649, 0.7539], ["O", 0.4972, 0.8427, 0.3203], ["O", 0.8911, 0.463, 0.9891], ["O", 0.3315, 0.3403, 0.7379], ["O", 0.0571, 0.9482, 0.2794], ["O", 0.3456, 0.3965, 0.9855], ["Al", 0.4966, 0.1222, 0.6354], ["O", 0.5154, 0.2565, 0.552], ["Ga", 0.4634, 0.9081, 0.0068], ["Al", 0.0443, 0.1591, 0.6454], ["Ga", 0.496, 0.8391, 0.653], ["Ga", 0.933, 0.7331, 0.4319], ["O", 0.9542, 0.857, 0.0672], ["Ga", 0.7796, 0.0936, 0.5007], ["Ga", 0.0308, 0.877, 0.6827], ["Al", 0.6476, 0.2292, 0.8556], ["Ga", 0.3859, 0.3659, 0.5827], ["Ga", 0.5072, 0.4459, 0.9815], ["Al", 0.2736, 0.7207, 0.0904], ["O", 0.647, 0.4187, 0.3639], ["O", 0.992, 0.0285, 0.7052], ["Al", 0.6275, 0.5043, 0.2389], ["Al", 0.5844, 0.2823, 0.4138], ["Al", 0.8946, 0.7042, 0.8454], ["O", 0.8009, 0.6874, 0.5107], ["O", 0.8033, 0.4322, 0.568], ["Ga", 0.8029, 0.8166, 0.1085], ["Ga", 0.4776, 0.6969, 0.4125], ["Al", 0.2952, 0.4475, 0.846], ["O", 0.6485, 0.5155, 0.9406], ["O", 0.2902, 0.0394, 0.1769], ["O", 0.6857, 0.0004, 0.3927], ["Ga", 0.6671, 0.9697, 0.799], ["O", 0.6109, 0.9359, 0.9486], ["Al", 0.234, 0.883, 0.8735], ["O", 0.6598, 0.7666, 0.121], ["Ga", 0.8491, 0.1981, 0.0035], ["O", 0.3713, 0.9331, 0.8885], ["Al", 0.7722, 0.5573, 0.0153], ["O", 0.2775, 0.2849, 0.5031], ["O", 0.8126, 0.9953, 0.8606], ["O", 0.1155, 0.1179, 0.5228], ["Ga", 0.8286, 0.3366, 0.7018], ["Al", 0.1805, 0.4435, 0.0927], ["O", 0.5227, 0.0086, 0.1307], ["Al", 0.4234, 0.3454, 0.2123], ["Al", 0.388, 0.2461, 0.9721], ["O", 0.1665, 0.4743, 0.3709], ["O", 0.1525, 0.4477, 0.9339], ["O", 0.3282, 0.6854, 0.3791], ["O", 0.4161, 0.515, 0.5743], ["Ga", 0.0543, 0.9898, 0.4363], ["O", 0.3881, 0.748, 0.7054], ["O", 0.4202, 0.7763, 0.0968], ["Al", 0.8554, 0.0923, 0.7461], ["Ga", 0.6173, 0.4976, 0.7831], ["O", 0.0467, 0.4759, 0.1669], ["O", 0.2242, 0.967, 0.4243], ["O", 0.6407, 0.8333, 0.7258], ["O", 0.9665, 0.1019, 0.9641], ["Al", 0.9629, 0.9482, 0.9336], ["Al", 0.5372, 0.7612, 0.1993], ["O", 0.9021, 0.21, 0.6301], ["O", 0.2303, 0.7434, 0.9455], ["O", 0.6911, 0.1611, 0.9956], ["O", 0.7605, 0.5149, 0.1614], ["O", 0.5149, 0.2406, 0.2864], ["Ga", 0.4398, 0.0971, 0.2338], ["O", 0.997, 0.5877, 0.4897], ["O", 0.1706, 0.8248, 0.7405], ["Al", 0.902, 0.4195, 0.156], ["O", 0.8203, 0.645, 0.7266], ["Ga", 0.7963, 0.3821, 0.4194], ["O", 0.7696, 0.9861, 0.1522], ["O", 0.2638, 0.5766, 0.1431], ["Ga", 0.8941, 0.5587, 0.6065], ["O", 0.8667, 0.2775, 0.132], ["O", 0.8633, 0.8273, 0.2803], ["O", 0.9076, 0.4305, 0.3219], ["Ga", 0.6961, 0.7139, 0.6265], ["O", 0.3912, 0.2159, 0.1197], ["Ga", 0.2199, 0.9336, 0.2692], ["O", 0.2983, 0.1565, 0.8951], ["O", 0.588, 0.6094, 0.684], ["Al", 0.8078, 0.9694, 0.3013], ["O", 0.1444, 0.2262, 0.0589], ["O", 0.9523, 0.8382, 0.8182], ["Al", 0.6575, 0.0304, 0.0612], ["O", 0.8202, 0.695, 0.9764], ["O", 0.0268, 0.628, 0.8433], ["O", 0.9471, 0.4388, 0.7353], ["O", 0.2564, 0.3545, 0.1961], ["O", 0.5248, 0.2919, 0.925], ["O", 0.2227, 0.1923, 0.3258], ["O", 0.6713, 0.354, 0.754], ["O", 0.5772, 0.1164, 0.77], ["Al", 0.4169, 0.6004, 0.6994], ["Al", 0.2334, 0.1908, 0.1722], ["O", 0.4235, 0.0678, 0.3915], ["Ga", 0.0053, 0.4728, 0.879], ["Al", 0.2443, 0.3421, 0.3638], ["O", 0.5225, 0.4409, 0.1417], ["Al", 0.0223, 0.8161, 0.2085], ["O", 0.7516, 0.0429, 0.6455], ["O", 0.3857, 0.4237, 0.3421], ["O", 0.0052, 0.8546, 0.5251], ["Ga", 0.5358, 0.9548, 0.4235], ["O", 0.1819, 0.8061, 0.1755], ["O", 0.8981, 0.0436, 0.4056], ["Ga", 0.1726, 0.6774, 0.8081], ["Ga", 0.2928, 0.5556, 0.3075], ["Al", 0.0295, 0.5307, 0.3346], ["O", 0.4543, 0.5118, 0.833], ["O", 0.7294, 0.234, 0.4423], ["Al", 0.2705, 0.1175, 0.4654], ["O", 0.1184, 0.2044, 0.7704], ["O", 0.5645, 0.7656, 0.5222]]}, "structure_after_r2scan": {"lattice_angstrom": [[11.7, 0.032, 0.071], [0.032, 11.866, 0.146], [0.071, 0.146, 10.975]], "sites_fractional": [["Ga", 0.1342, 0.1363, 0.9252], ["O", 0.5509, 0.6269, 0.3], ["O", 0.8145, 0.2233, 0.8313], ["O", 0.0144, 0.6809, 0.2773], ["O", 0.5153, 0.9832, 0.5992], ["O", 0.3327, 0.1171, 0.6195], ["O", 0.1265, 0.975, 0.9144], ["Ga", 0.2625, 0.2297, 0.7091], ["O", 0.2684, 0.5707, 0.747], ["O", 0.4872, 0.8585, 0.3027], ["O", 0.8903, 0.4711, 0.9887], ["O", 0.3494, 0.3558, 0.7353], ["O", 0.0662, 0.9406, 0.2685], ["O", 0.341, 0.3962, 0.99], ["Al", 0.485, 0.1253, 0.6396], ["O", 0.5031, 0.2635, 0.5533], ["Ga", 0.465, 0.9085, 0.0036], ["Al", 0.0425, 0.1567, 0.6333], ["Ga", 0.4968, 0.8432, 0.6718], ["Ga", 0.9243, 0.7335, 0.421], ["O", 0.9557, 0.8558, 0.064], ["Ga", 0.7785, 0.0923, 0.4968], ["Ga", 0.0308, 0.8809, 0.6765], ["Al", 0.6455, 0.2328, 0.8587], ["Ga", 0.387, 0.3882, 0.5625], ["Ga", 0.5055, 0.4442, 0.9881], ["Al", 0.2849, 0.7148, 0.0859], ["O", 0.6412, 0.4141, 0.3726], ["O", 0.9931, 0.0297, 0.704], ["Al", 0.6215, 0.5054, 0.2466], ["Al", 0.5854, 0.278, 0.4167], ["Al", 0.9011, 0.7064, 0.8461], ["O", 0.7922, 0.6845, 0.5034], ["O", 0.8001, 0.4345, 0.5675], ["Ga", 0.8037, 0.8108, 0.1131], ["Ga", 0.4665, 0.6606, 0.4446], ["Al", 0.2967, 0.453, 0.8437], ["O", 0.6473, 0.5173, 0.9479], ["O", 0.2911, 0.0386, 0.1828], ["O", 0.6823, 0.9938, 0.4011], ["Ga", 0.675, 0.9741, 0.7873], ["O", 0.6111, 0.9338, 0.9397], ["Al", 0.2367, 0.8854, 0.8653], ["O", 0.6633, 0.7556, 0.1314], ["Ga", 0.8521, 0.1932, 0.0068], ["O", 0.3718, 0.9375, 0.8805], ["Al", 0.7704, 0.5611, 0.0202], ["O", 0.2453, 0.3191, 0.5419], ["O", 0.8146, 0.9964, 0.8715], ["O", 0.1147, 0.1065, 0.5095], ["Ga", 0.8339, 0.3357, 0.7017], ["Al", 0.1877, 0.4412, 0.0908], ["O", 0.5202, 0.0173, 0.1174], ["Al", 0.4171, 0.3371, 0.2241], ["Al", 0.3832, 0.2495, 0.9649], ["O", 0.1603, 0.4759, 0.3756], ["O", 0.1538, 0.4477, 0.9268], ["O", 0.3306, 0.6803, 0.3698], ["O", 0.4261, 0.5408, 0.5627], ["Ga", 0.0494, 0.984, 0.4271], ["O", 0.3924, 0.7495, 0.7264], ["O", 0.4277, 0.7695, 0.0891], ["Al", 0.8615, 0.0958, 0.7536], ["Ga", 0.6237, 0.4988, 0.7833], ["O", 0.0506, 0.4728, 0.1619], ["O", 0.2244, 0.9472, 0.4307], ["O", 0.6487, 0.8332, 0.7259], ["O", 0.9712, 0.1043, 0.9562], ["Al", 0.9657, 0.9522, 0.9309], ["Al", 0.536, 0.7558, 0.2087], ["O", 0.9028, 0.2102, 0.6218], ["O", 0.2327, 0.7458, 0.9389], ["O", 0.6932, 0.1623, 0.0027], ["O", 0.7556, 0.5102, 0.1701], ["O", 0.5139, 0.2347, 0.2898], ["Ga", 0.4423, 0.0915, 0.2358], ["O", 0.9908, 0.5936, 0.4841], ["O", 0.1724, 0.8294, 0.7273], ["Al", 0.9066, 0.4169, 0.1524], ["O", 0.8197, 0.6428, 0.7324], ["Ga", 0.793, 0.3783, 0.4165], ["O", 0.7666, 0.975, 0.1482], ["O", 0.2675, 0.5719, 0.1382], ["Ga", 0.8898, 0.5573, 0.6065], ["O", 0.8721, 0.2781, 0.1334], ["O", 0.8591, 0.8252, 0.2892], ["O", 0.9102, 0.4286, 0.3228], ["Ga", 0.6977, 0.7171, 0.6284], ["O", 0.3856, 0.2158, 0.1223], ["Ga", 0.2307, 0.9196, 0.2684], ["O", 0.2956, 0.1723, 0.8739], ["O", 0.5898, 0.6138, 0.6844], ["Al", 0.801, 0.9617, 0.3041], ["O", 0.1466, 0.2176, 0.0624], ["O", 0.9514, 0.8398, 0.8159], ["Al", 0.659, 0.0266, 0.0529], ["O", 0.8262, 0.6942, 0.9841], ["O", 0.0323, 0.6316, 0.8333], ["O", 0.9482, 0.44, 0.7307], ["O", 0.2533, 0.3527, 0.2071], ["O", 0.524, 0.2956, 0.9315], ["O", 0.2452, 0.1927, 0.3447], ["O", 0.6762, 0.3586, 0.7588], ["O", 0.5788, 0.1257, 0.7692], ["Al", 0.4236, 0.6085, 0.7093], ["Al", 0.237, 0.186, 0.1798], ["O", 0.425, 0.0563, 0.4006], ["Ga", 0.0085, 0.4797, 0.8759], ["Al", 0.2313, 0.34, 0.3819], ["O", 0.5115, 0.4421, 0.156], ["Al", 0.0369, 0.8125, 0.1954], ["O", 0.7592, 0.0422, 0.6518], ["O", 0.3776, 0.4123, 0.3674], ["O", 0.9962, 0.8521, 0.5174], ["Ga", 0.5337, 0.9354, 0.4317], ["O", 0.1934, 0.7997, 0.1715], ["O", 0.8954, 0.0419, 0.3962], ["Ga", 0.1779, 0.6831, 0.7965], ["Ga", 0.2868, 0.5508, 0.3108], ["Al", 0.027, 0.5328, 0.3279], ["O", 0.4566, 0.5157, 0.8385], ["O", 0.7282, 0.2319, 0.4436], ["Al", 0.277, 0.0849, 0.4658], ["O", 0.1124, 0.2124, 0.7578], ["O", 0.546, 0.7747, 0.5209]]}, "run_times": ["r²SCAN and HSE06 on the channel's crystal in our DFT code (8 atoms): 46 s on 16 vCPUs (Intel Xeon).", "melt, quench and vibrations of the glass with PET-MAD, 6 runs (125 atoms): 2,563 to 3,198 s each on 4 vCPUs (AMD EPYC).", "r²SCAN relaxation of the glass in our DFT code, 6 runs (125 atoms): 83 to 258 s each on 16 vCPUs (AMD EPYC).", "levels of the glass in our DFT code, once with HSE06 and twice with dielectric-dependent PBE0, 6 runs (125 atoms): 264 to 330 s each on 16 vCPUs (AMD EPYC).", "melt and quench of the insulator on the channel with PET-MAD, 10 runs (255 atoms): 643 to 1,716 s each on 16 vCPUs (AMD EPYC, Intel Xeon).", "r²SCAN relaxation of the stack in our DFT code, 10 runs (255 atoms): 198 to 668 s each on 16 vCPUs (AMD EPYC, Intel Xeon)."]}